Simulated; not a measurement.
{"material": "amorphous Ti₁O₁.₇₁N₀.₁₉ on InAs", "family": "amorphous insulators on silicon, germanium and other cubic channels", "design": {"channel": "InAs", "host": "Ti", "guest": null, "share": 0.4, "nitrogen": 0.1}, "what": "band alignment of amorphous Ti₁O₁.₇₁N₀.₁₉ and InAs(001), as the mean of 10 stacks", "method": "A stack is periodic, with two abrupt interfaces on InAs(001), and has no native oxide, interlayer or hydrogen. No fixed charge is added. Both of the channel's faces end in In. The insulator has just enough extra anions to take the electrons of the faces' cut bonds. The insulator was melted and quenched between the faces by the learned potential PET-MAD, with every mass set to 25 u, under restraints that keep the channel whole, its back bonds free of anions, the anions apart and the film unpolarised. Then r²SCAN relaxed it for up to about eight steps at one k-point, with the channel's inner planes held, and lined up the two sides by the potentials at their atoms. The insulator's edges are medians over 6 cells of the glass alone, which PET-MAD quenched and r²SCAN relaxed. They are from PBE0 with 1/ε∞ of exact exchange, in one snapshot of PET-MAD's zero-point and 300 K vibrations. The channel's edges are HSE06's at r²SCAN's lattice, with the valence edge raised as spin–orbit coupling raises r²SCAN's. The code is our DFT code, but for the channel's lattice and spin–orbit shift and the glass's ε∞, which are VASP's. VASP is version 6.6.1, in our patched build r9 for the channel, and our patched build r10 for the permittivity. Stacks and cells of the glass are tested by their structures, with limits of our own, and those that fail are left out of the means. A stack fails if no chain of bonds leads through its insulator, if it holds a molecule of N₂, or if it partly crystallised. A cell of the glass fails for either of the last two reasons, and also counts as partly crystallised if neighbouring cations' bond-order vectors q₆ overlap by over 0.5 on average. One with a bond between two anions is also run in r²SCAN on 2×2×2 k-points, and fails unless it has a gap of at least 0.5 eV there. Any that fail several tests are counted under only one. The method's own check against measurements was made without these tests. In 4 of the 6 cells of the glass that count, the conduction edge passes over a different number of empty levels in the snapshot than at rest, so its shift with the vibrations is partly a change of level. PET-MAD gives forces in two ways, as the gradient of its energy and by a quicker direct prediction, which needn't agree with it. The glass alone was quenched with the gradient. The stacks, and the glasses in the method's own check against measurements, were quenched with the direct forces. On average, the middles of the stacks' films are 92% as dense as the glass. The optical permittivity is from r²SCAN in VASP.", "check_against_measurements": {"summary": "This method failed its check, against internal photoemission from one group on 12 channels and photoemission from seven groups on silicon. Between channels, a change in the insulator's conduction edge over the channel's valence edge was 0.68 eV off (root mean square), where 0.5 was allowed and predicting no change gives 0.70. A change of insulator was 0.69 eV off for electrons, against 0.64, and 0.87 for holes, against 0.92. Without silica, both were about twice as far off as predicting no change. Against internal photoemission, the conduction edges of insulators other than silica lay 0.5 eV too low on silicon, on average, and 0.5 eV too high on germanium. Barriers for holes were 0.7 eV too high on average, and Al₂O₃'s and HfO₂'s on silicon 0.9 to 2.3 eV too high. Nine of the alloy channels weren't compared, SiGe among them. The channel's gap, which the barrier for electrons subtracts, is unchecked, as are the density, the permittivity and the bonds.", "properties": {}}, "caveats": ["The potential feels no long-range field, and it sets where the ions near the interface end up, and so the interface's dipole. Melting eight pairs again in r²SCAN moved their mean barriers by up to 0.7 eV, and the standard errors leave that out.", "A stack has a gap if r²SCAN gives it over 0.3 eV at its one k-point. The others are averaged in, and the mean is unsound if they are the majority.", "By our own rule, a cell is partly crystallised if its cations' strongest Bragg peak is over half a perfect crystal's. Glassy ones have 0.15 to 0.4 of it, and some lie between.", "The hybrid's gaps of these glasses can miss those of real films by about 2 eV either way. Silica's is 9.9 eV against a measured 8.9 (Afanas'ev and Stesmans, 2000)."], "percent_of_stacks_with_a_gap": 100.0, "channel_gap_ev": 0.236, "values": {"electron_barrier_ev": 1.905, "hole_barrier_ev": 2.004, "insulator_gap_ev": 4.145, "density_g_cm3": 3.338, "optical_permittivity": 4.99}, "standard_errors_of_sampling": {"electron_barrier_ev": 0.069, "hole_barrier_ev": 0.103, "insulator_gap_ev": 0.083, "density_g_cm3": 0.057, "optical_permittivity": 0.105}, "standard_deviation_between_stacks_ev": 0.187, "with_the_glass_edges_from": {"r2scan": {"electron_barrier_ev": 1.258, "hole_barrier_ev": 1.405}, "hse06": {"electron_barrier_ev": 1.759, "hole_barrier_ev": 1.911}, "dielectric_dependent_pbe0_at_rest": {"electron_barrier_ev": 1.954, "hole_barrier_ev": 2.039}}, "tests_of_the_structures": {"stacks": {"calculated": 10, "passed": 10}, "cells_of_the_glass": {"calculated": 6, "passed": 6}}, "definitions": "The barrier for holes is the channel's valence edge less the insulator's, and that for electrons is the insulator's conduction edge less the channel's. By our own rule, the glass's valence edge passes over one filled level for every 20 anions, which in oxides usually puts it 0.2 to 0.7 eV under the highest, and with nitrogen can put it further. Its conduction edge passes over up to as many empty levels that are spread over fewer than ten atoms.", "run_times": ["r²SCAN and HSE06 on the channel's crystal in our DFT code (8 atoms): 52 s on 16 vCPUs (AMD EPYC).", "melt and quench of the insulator on the channel with PET-MAD, 10 runs (259 atoms): 923 to 1,930 s each on 16 vCPUs (AMD EPYC).", "r²SCAN relaxation of the stack in our DFT code, 10 runs (259 atoms): 457 to 975 s each on 16 vCPUs (Intel Xeon).", "melt, quench and vibrations of the glass with PET-MAD, on its energy's gradient, 6 runs (105 atoms): 2,239 to 2,509 s each on 4 vCPUs (AMD EPYC).", "r²SCAN relaxation of the glass in our DFT code, 6 runs (105 atoms): 143 to 423 s each on 16 vCPUs (AMD EPYC).", "levels of the glass in our DFT code, once with HSE06 and twice with dielectric-dependent PBE0, 6 runs (105 atoms): 266 to 446 s each on 16 vCPUs (AMD EPYC, Intel Xeon)."]}